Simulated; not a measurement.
{"formula": "CuAuBr4", "space_group": "C2/c", "property": "one free layer's structure and bands, and the energy to peel it off the crystal", "method": {"name": "r²SCAN+rVV10, with HSE06 for the gap that is marked so", "program": "dft", "known_error": "In our tests its exfoliation energies lay within the wide scatter of measurements for three crystals and 35% under the one measurement for a fourth, the gaps of 11 monolayers were on average a fifth narrower than tunnelling spectra give on a substrate (which itself narrows them), and the ionisation energies of three dichalcogenides were within 0.15 eV of the usual values on a substrate, so that with the narrow gaps their affinities came out 0.4 to 0.6 eV too large, while wide-gap BN's ionisation energy was 1.5 eV too small. Those tests were all without HSE06."}, "notes": ["X lies along the layer's a, and Y along its b.", "The layer's other figures leave out spin–orbit coupling.", "The shortest contact between the crystal's layers is Br–Br.", "The layer was relaxed with about 14 Å of vacuum between its images, keeping its symmetry, and wasn't tested for distortions or unstable vibrations. Its cell is converged to about 0.3% by its stress, with any steps made between relaxations in fixed cells.", "The space group and the ground state are the bulk crystal's, as are the sizes of the errors in the later notes, though their warnings about the method hold for the layer too.", "The remaining notes are on the crystal's structure and ground state.", "r²SCAN binds monovalent Cu in halides too weakly against divalent Cu and the metal, by 0.3 to 0.5 eV for each Cu atom in our tests against measurement. So it makes the real CuCl, CuBr and CuI unstable, and halides with less Cu too stable.", "r²SCAN+rVV10 puts Cu's and Ag's filled d levels too high, so such a compound's gap is typically 1 to 2 eV too narrow, and can close."], "caution": "Some of these results are doubtful; see the notes after them.", "structure": {"free_layer": {"layer_group_in_its_standard_setting": "p2/b11", "cell": {"a": 4.286, "b": 12.829, "gamma": 90.0}, "columns": ["element", "x", "y", "height_Å"], "atoms": [["Cu", 0.069, 0.25, 0.0], ["Cu", 0.931, 0.75, 0.0], ["Au", 0.5, 0.0, 0.0], ["Au", 0.5, 0.5, 0.0], ["Br", 0.3748, 0.1444, -1.549], ["Br", 0.6252, 0.6444, -1.549], ["Br", 0.1591, 0.885, -1.378], ["Br", 0.8409, 0.385, -1.378], ["Br", 0.1591, 0.615, 1.378], ["Br", 0.8409, 0.115, 1.378], ["Br", 0.3748, 0.3556, 1.549], ["Br", 0.6252, 0.8556, 1.549]], "relaxed_in": "r²SCAN+rVV10"}, "bulk_crystal": {"cell": {"a": 12.936, "b": 4.172, "c": 12.971, "beta": 109.7}, "sites": [["Cu", "4e", 0, 0.4366, 0.25], ["Au", "4a", 0, 0, 0], ["Br", "8f", 0.1171, 0.3377, 0.6546], ["Br", "8f", 0.125, 0.1194, 0.3967]], "relaxed_in": "r²SCAN+rVV10", "starting_structure": "a calculated one, made by putting other elements into a structure from the Materials Project or the Crystallography Open Database and relaxing it with the learned potential PET-OMat"}}, "values": {"exfoliation_energy_meV_per_Å2": 12.8, "exfoliation_energy_meV_per_atom": 57, "exfoliation_energy_from_a_better_stacking_meV_per_Å2": 16.5, "layer_band_gap_eV": 0.39, "layer_gap_is_direct": null, "layer_least_direct_gap_eV": 0.43, "layer_least_direct_gap_at": "Γ", "layer_band_gap_hse06_eV": 1.12, "layer_band_gap_with_spin_orbit_eV": 0.4, "layer_ionisation_energy_eV": 6.17, "layer_electron_affinity_eV": 5.78, "layer_magnetic_order": "none", "layer_thickness_between_outermost_nuclei_Å": 3.1, "layer_strain_when_freed_percent": {"least": -1.1, "greatest": 2.7}, "layer_spacing_in_the_crystal_Å": 6.09, "shortest_contact_between_layers_Å": 3.6}, "ground_state": {"method": "r²SCAN+rVV10", "program": "dft", "energy_above_hull_meV_per_atom": 28, "magnetic_order": "none"}, "notes_on_the_results": {"notes": ["By an estimate from runs of rigid layers, the crystal would gain 3.7 meV/Å² by sliding its layers to another stacking.", "The layer's gap comes out indirect, with its valence top at a point 0.5 of the way from Γ to X and its conduction bottom at Γ, but by under 0.1 eV, too little for the method to settle.", "In HSE06, by the DFT code, at the same positions and without spin–orbit coupling, the layer's gap is 1.12 eV, direct or nearly so. The crystal's gap in HSE06 is 0.78 eV.", "In the DFT code's r²SCAN+rVV10, the layer's gap is 0.40 eV with spin–orbit coupling and 0.39 eV without. The gaps alone don't show whether it has inverted the bands.", "The remaining notes are on the crystal's structure and ground state.", "Another structure of this formula, one from Alexandria in space group C2/c too but with its atoms arranged differently, lies 13 meV per atom below the crystal."]}, "run_times": {"this_property": ["r²SCAN+rVV10 single point, 14 runs (12 atoms): from 12 s (65 k-points, cell with vacuum) to 60 s (715 k-points) on 16 vCPUs, summing to 7.3 min.", "r²SCAN+rVV10 single point, 2 runs (12 atoms): 28 s (12 k-points) and 31 s (21 k-points, cell with vacuum) on 4 vCPUs (Intel Xeon).", "r²SCAN+rVV10 relaxation in a fixed cell, 5 runs (12 atoms, 65 k-points, cell with vacuum): from 12 s (4 steps) to 17 s (5 steps) on 16 vCPUs (AMD EPYC), summing to 70 s.", "r²SCAN+rVV10 single point with band energies, 4 runs (12 atoms, 21 k-points, cell with vacuum): from 11 s to 49 s (both of those: bands at 22 k-points) on 16 vCPUs, summing to 98 s.", "HSE06 single point with band energies (12 atoms, 6 k-points, bands at 6 k-points, cell with vacuum): 38 s on 32 vCPUs (Intel Xeon).", "HSE06 single point with band energies, 2 runs (12 atoms, 54 k-points): 19 s (bands at 4 k-points) and 26 s (bands at 5 k-points) on 16 vCPUs (AMD EPYC).", "HSE06 single point (12 atoms, 54 k-points): 15 s on 16 vCPUs (AMD EPYC).", "r²SCAN+rVV10+SOC single point with band energies, 2 runs (12 atoms, 12 k-points): 19 s (bands at 14 k-points) and 24 s (with a search for the band edges over many further k-points) on 16 vCPUs (AMD EPYC).", "Together these used 3.5 vCPU-hours."]}}